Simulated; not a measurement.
{"formula": "K3(CO3)F", "space_group": "R-3c", "property": "orbital make-up of the electronic states", "method": {"name": "r²SCAN, with Löwdin's projections of the states", "program": "our DFT code", "known_error": "In our tests on 61 crystals, our DFT code and VASP agreed within 0.05 eV on a centre and 1 point on a share nine times in ten, but another choice of orbitals often changes a share by 10 to 60% of itself, and typically moves a centre by 0.1 eV, or by 0.3 for an early metal's d and 0.7 for a metal's p."}, "notes": ["Our DFT code projects the states on free atoms' orbitals, made orthogonal by Löwdin's method, and our own script averages over energy, so counts and shares are approximate.", "A shell's centre is the mean energy of the middle 80% of its filled states, over all its element's atoms, and its marks are the means around their 10% and 90% points. Its count includes its share of the bonds, so a formally empty shell has one too.", "What a shell has below the lowest energy that is counted, as in the 2s bands of N, O and F, is left out, so its count can be short.", "Energies are from the valence-band top, and states are counted down to −12 eV, or −17 for K 3p. A shell may have gaps between its marks, so its centre is a mean and needn't be a level. Weight in a distant band can pull a mark far out, and the centre too.", "The shares of the highest filled and the lowest empty state are means over any states that are degenerate with them. Those within 0.3 eV can differ, since a flatter band nearby can outweigh that state.", "The remaining notes are on the crystal's structure and ground state.", "The gap in r²SCAN is typically 20 to 30% too narrow, by our tests."], "caution": "Some of these results are doubtful; see the notes after them.", "structure": {"cell": {"a": 7.421, "c": 16.106}, "sites": [["K", "18e", 0.4305, 0, 0.25], ["C", "6a", 0, 0, 0.25], ["O", "18e", 0.8254, 0, 0.25], ["F", "6b", 0, 0, 0]], "relaxed_in": "r²SCAN", "starting_structure": "a measured one from the Crystallography Open Database"}, "values": {"filled_shells": {"K 3p": {"electrons_per_atom": 6.0, "centre_eV": -12.19, "lower_mark_eV": -12.5, "upper_mark_eV": -12.0}, "C 2p": {"electrons_per_atom": 1.4, "centre_eV": -5.66, "lower_mark_eV": -5.8, "upper_mark_eV": -5.6}, "O 2p": {"electrons_per_atom": 4.9, "centre_eV": -2.76, "lower_mark_eV": -6.4, "upper_mark_eV": -0.5}, "F 2p": {"electrons_per_atom": 5.8, "centre_eV": -2.88, "lower_mark_eV": -3.1, "upper_mark_eV": -2.7}}, "shares_within_0.3_eV_of_the_valence_band_top_percent": {"O 2p": 98, "the rest": 2}, "shares_within_0.3_eV_of_the_conduction_band_bottom_percent": {"O 2p": 1, "the rest": 99}, "shares_of_the_highest_filled_state_percent": {"O 2p": 99, "the rest": 1}, "shares_of_the_lowest_empty_state_percent": {"the rest": 100}}, "ground_state": {"method": "r²SCAN", "program": "our DFT code", "energy_above_hull_meV_per_atom": 3, "magnetic_order": "none"}, "notes_on_the_results": {"notes": ["The highest energy at which K 3p holds most of the states is −11.88 eV, and the next band begins 4.15 eV above that.", "The rest of the states lies in shells that aren't named, such as most elements' outer s, or in no orbital, as between the atoms. At the conduction-band bottom it is so large that the named shells are a poor description. Most metals' empty p shells aren't projected on, so their neighbours' counts and shares take in part of that weight."]}, "run_times": {"this_property": ["Our DFT code, r²SCAN single point with density of states (16 atoms, 5×5×5 k-mesh, 10×10×10 k-mesh for the density of states): 14 s on 16 vCPUs (AMD EPYC)."]}}